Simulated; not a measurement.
{"formula": "Sr5V2N6", "space_group": "C2/c", "property": "band gap under pressure", "method": {"name": "r²SCAN, from cells of slightly less and more volume with the shape and atoms relaxed, at 0 K", "program": "dft", "known_error": "In our tests of r²SCAN on nine mostly stiff crystals without moments, the gap's dE/d ln V was on average 1.0 eV from the measured one and its dE/dP 7 meV per GPa, though a soft crystal's error per GPa can be many times that."}, "caution": "The crystal's structure or ground state is in some doubt; see the notes after the results.", "structure": {"cell": {"a": 10.336, "b": 6.545, "c": 13.633, "beta": 101.55}, "sites": [["Sr", "4e", 0, 0.1175, 0.25], ["Sr", "8f", 0.069, 0.2404, 0.9977], ["Sr", "8f", 0.1575, 0.4137, 0.7172], ["V", "8f", 0.2245, 0.3632, 0.4263], ["N", "8f", 0.0605, 0.4476, 0.3719], ["N", "8f", 0.1504, 0.0498, 0.642], ["N", "8f", 0.2267, 0.0647, 0.4346]], "relaxed_in": "r²SCAN", "starting_structure": "a calculated one from the Alexandria database"}, "values": {"gap_slope_with_pressure_meV_per_GPa": 27.1, "gap_slope_with_log_volume_eV": -2.28, "least_direct_gap_slope_with_log_volume_eV": -2.49, "hydrostatic_bulk_modulus_GPa": 84.2}, "ground_state": {"method": "r²SCAN", "program": "dft", "energy_above_hull_meV_per_atom": 66, "band_gap_eV": 0.48, "magnetic_order": "none"}, "notes_on_the_results": {"notes": ["With 2% less and more volume (steps of 0.02 in ln V), and the shape and atoms relaxed, the pressure changes by +1.76 and −1.61 GPa, which is a bulk modulus of 84.2 GPa. Each 1% of volume changes a by 0.31%, b by 0.39% and c by 0.27%, and the angles too.", "The r²SCAN gap changes by +44 meV when squeezed and by −47 meV when stretched, so dE/d ln V is −2.28 eV and dE/dP is 27.1 meV per GPa.", "The least direct gap changes by +49 meV when squeezed and by −51 meV when stretched, so its dE/d ln V is −2.49 eV and its dE/dP is 29.6 meV per GPa.", "The remaining notes are on the crystal's structure and ground state.", "In r²SCAN, a gap as narrow as this crystal's is often half the real one, or less."]}, "run_times": {"this_property": ["r²SCAN relaxation in a fixed cell, 7 runs (26 atoms, 100 k-points): from 24 s to 78 s (both of those: 4 steps) on 16 vCPUs, summing to 6.0 min.", "r²SCAN single point with band energies, 3 runs (26 atoms, 50 k-points, bands at 37 k-points): 9 to 26 s each on 16 vCPUs, summing to 57 s.", "Together these used 1.8 vCPU-hours."]}}